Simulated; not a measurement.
{"formula": "MgMo2Si2", "space_group": "P4/mbm", "property": "surface energy and work function", "of": {"face": "(1 1 0)", "terminations": ["2 Mg, with Mo at 0.78 Å beneath it as cut", "Mo, with Si at 0.36 Å beneath it as cut"]}, "method": {"name": "r²SCAN on a slab", "program": "dft", "known_error": "In our r²SCAN tests, work functions were 0.2 eV too low on average and up to 0.7 (37 faces of 16 crystals), and five elements' mean surface energies within 21% of measurement; compounds' are untested."}, "notes": ["The surface stress is rough: in our test on one face of a metal, it went from 0.8 to 1.9 N/m with the mesh and the thickness.", "The cut breaks 25.8 Mg–Mo (2.97 Å), 12.9 Mg–Si (2.60 Å) and 12.9 Mo–Si (2.53 Å) bonds per nm², for the two new faces together.", "The slab's two sides differ, so its energy and stress are their means, and any pair of numbers is in the order of the terminations.", "The slab is bare and stoichiometric. A learned potential (PET-OMat) chose its cut and starting positions, from which r²SCAN relaxed it, with its middle held. A reconstruction may have been missed, and no other thickness was tried."], "caution": "The crystal's structure or ground state is in some doubt; see the notes after the results.", "structure": {"cell": {"a": 6.605, "c": 3.324}, "sites": [["Mg", "2a", 0, 0, 0], ["Mo", "4h", 0.1668, 0.6668, 0.5], ["Si", "4g", 0.3716, 0.8716, 0]], "relaxed_in": "r²SCAN", "starting_structure": "a calculated one from the Alexandria database", "slab": {"atoms": 30, "thickness_A": 14.0, "surface_cell": {"a": 3.32, "b": 9.34, "gamma": 90.0}}}, "values": {"mean_surface_energy_J_per_m2": 2.24, "work_function_eV": [3.72, 3.71], "mean_tensile_surface_stress_averaged_over_directions_N_per_m": 2.1, "outer_atoms_move_out_from_slab_middle_A": [{"Mg": 0.15}, {"Mo": -0.22}]}, "ground_state": {"method": "r²SCAN", "program": "dft", "energy_above_hull_meV_per_atom": 3, "magnetic_order": "none"}, "notes_on_the_results": {"notes": ["Another cut of this face gives 2.27 J/m², as the mean of its two sides.", "Another cut of this face gives 2.28 J/m².", "The remaining notes are on the crystal's structure and ground state.", "The ground state's bands, in r²SCAN, touch or overlap only slightly, and that functional can close a real gap."]}, "run_times": {"this_property": ["The learned potential PET-OMat, first guess at the structure, which DFT may not use (10 atoms): 12 s on 4 vCPUs (AMD EPYC).", "The learned potential PET-OMat, screening and relaxations of candidate slabs, 4 runs (at most 112 atoms): from 29 s (1 face) to 3.1 min (11 faces) on 16 vCPUs, summing to 5.1 min.", "r²SCAN relaxation in a fixed cell, 7 runs (cell with vacuum): from 24 s (40 atoms, 33 k-points, 6 steps) to 2.4 min (60 atoms, 22 k-points, 6 steps) on 16 vCPUs, summing to 6.4 min.", "r²SCAN single point, 12 runs: from 8 s (10 atoms, 1,530 k-points) to 96 s (40 atoms, 81 k-points, cell with vacuum) on 16 vCPUs, summing to 7.7 min.", "Together these used 5.1 vCPU-hours.", "These runs were for 7 cuts of its faces together."]}}